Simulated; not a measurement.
{"conductor": "WC (WC type)", "boundary": "(20-25) twin boundary", "disorientation_deg": 76, "series": ["The resistance of grain boundaries in WC (WC type): twins by 180° on planes through [1-210]", "The resistance of the (20-25) twin boundary in WC type conductors"], "method": "Landauer transmission at zero bias between two semi-infinite perfect crystals, from plane-wave PAW DFT in our DFT code, in r²SCAN, PBEsol, LAK (the meta-GGA of Lebeda, Aschebrock and Kümmel) and PBEsol+SOC (with spin–orbit coupling), all on one structure. The junction's potential comes from a slab of 260 atoms, with about 25 Å or more of each crystal, k-points that span 57 Å or more, Fermi–Dirac occupations at 300 K and no search for lower electronic states. Each crystal's potential comes from a bulk run of its own. The plane waves fade out smoothly around 390 eV in r²SCAN, 390 eV in PBEsol, 570 eV in LAK and 390 eV in PBEsol+SOC. The conductance per area, G, is averaged over the electrons' energies at 300 K, with the atoms at rest, and is summed over 1,000 inequivalent k-points in r²SCAN, which the program refined. With G₁ and G₂ the perfect crystals' ballistic conductances, the specific resistance is 1/G − (1/G₁ + 1/G₂)/2, a formula that takes the arriving electrons' directions to be randomised. 1 fΩ m² is 10⁻¹⁵ Ω m². In r²SCAN, PBEsol, LAK and PBEsol+SOC we left out the program's second self-consistent run, at 300 K and on refined k-points.", "structure_found_by": "The clean boundary is flat, ordered and at 0 K. 1,285 trials on interatomic potentials, ranked by the learned potential PET-MAD, proposed its forms, at the crystal's own composition. r²SCAN relaxed the best in a periodic bicrystal, whose boundaries are about 12 Å apart, and this is the lowest that ended soundly, or the simplest that ties with it. It was then set between two perfect crystals at r²SCAN's lattice, which were held at the offset of that bicrystal's grains, and r²SCAN relaxed the 18 Å between them again, in a slab with about 7 Å or more of each.", "tests": "On 15 ordered grain boundaries in 11 conductors, 25 Å of each crystal in the slab changed the resistance by at most 0.5%. Relaxing a region about 10 Å thicker around each of those boundaries changed its resistance by at most 2%. As a second code, SIESTA with TBtrans repeated 200 of our smaller ordered boundaries in PBEsol, on the same structures and by the same formula. Of those, 95 had a guest, and 183 were drawn at random. It gave no result on 2 more. Our DFT code's whole resistance differed from SIESTA's by a median 1.3%, and by at most 20%.", "lab_check": "We found no usable measurement of the resistance of a boundary or fault in such a compound. On elemental metals' clean boundaries this method missed its lab check, as in earlier studies, since real polycrystals resisted up to several times as much.", "doubts": ["Some of these results are doubtful; see the notes after them."], "results": {"r²SCAN": {"specific_resistance_fOhm_m2": 17.5, "conductance_per_fOhm_m2": 0.04653, "perfect_crystal's_ballistic_conductance_per_fOhm_m2": 0.252, "percent_of_channels_reflected": 81.5, "program's_estimate_of_the_k_sum's_error_in_the_conductance_percent": 0.8}, "PBEsol": {"specific_resistance_fOhm_m2": 15.3, "conductance_per_fOhm_m2": 0.053, "perfect_crystal's_ballistic_conductance_per_fOhm_m2": 0.278, "percent_of_channels_reflected": 80.9, "program's_estimate_of_the_k_sum's_error_in_the_conductance_percent": 0.9}, "LAK": {"specific_resistance_fOhm_m2": 18.8, "conductance_per_fOhm_m2": 0.04211, "perfect_crystal's_ballistic_conductance_per_fOhm_m2": 0.203, "percent_of_channels_reflected": 79.2, "program's_estimate_of_the_k_sum's_error_in_the_conductance_percent": 1.0}, "PBEsol+SOC": {"specific_resistance_fOhm_m2": 13.7, "conductance_per_fOhm_m2": 0.0566, "perfect_crystal's_ballistic_conductance_per_fOhm_m2": 0.254, "percent_of_channels_reflected": 77.7, "program's_estimate_of_the_k_sum's_error_in_the_conductance_percent": 0.8}}, "range_across_methods_as_percent_of_their_mean": 31.1, "resistivity_that_one_such_boundary_across_a_line_every_10_nm_would_add_uOhm_cm": {"r²SCAN": 175, "PBEsol": 153, "LAK": 188, "PBEsol+SOC": 137}, "copper_calculated_likewise": {"boundary": "Σ5 (210)[001] symmetric tilt boundary", "specific_resistance_fOhm_m2": {"r²SCAN": 0.142, "PBEsol": 0.14, "LAK": 0.146}, "this_boundary's_over_that": {"r²SCAN": 120, "PBEsol": 110, "LAK": 130}}, "the_boundary": {"about": "In r²SCAN, for the clean boundary in the periodic bicrystal. A bond joins unlike atoms within 2.75 Å. An atom is disturbed if its neighbours lie, as a root mean square, over a tenth of the shortest bond from their places in either grain.", "lattice_constants_A": [2.913, 2.913, 2.836], "energy_J_m2": 2.906, "excess_volume_A3_per_A2": 0.15, "repeat's_area_A2": 40.3, "the_boundary's_plane_is": "no mirror or glide plane", "disturbed_atoms_per_nm2": 47.2, "net_bonds_missing_per_nm2": 12.4, "shortest_distances_A": {"bicrystal": {"C–C": 1.52, "C–W": 2.03, "W–W": 2.77}, "bulk": {"C–C": 2.84, "C–W": 2.2, "W–W": 2.84}}}, "its_electrons": {"method": "r²SCAN", "percent_reflected_at_0.15_eV_below_the_Fermi_level_at_it_and_0.15_eV_above": [86, 82, 74], "least_and_most_Bader_charge_e": {"between_the_crystals": {"W": [1.0, 1.7], "C": [-1.53, -1.11]}, "in_the_lower_crystal": {"W": 1.49, "C": -1.49}}}, "structure": {"repeat_in_the_plane_A": [[2.9127, 0.0, 0.0], [-1.4563, 13.8287, 0.0]], "lower_crystal": {"fills_the_heights_below_A": 2.804, "vectors_A": [[-2.9127, 0.0, 0.0], [1.4563, -13.8287, 0.0], [0.0, -5.7641, 0.5173]], "atoms_A": [["W", 0.728, 9.487, 4.054], ["C", -0.728, 9.672, 5.692]]}, "atoms_between_A": [["W", -0.728, 7.181, 3.012], ["C", -0.728, 10.839, 3.097], ["W", 2.184, 1.424, 3.552], ["C", 2.184, 5.062, 3.629], ["W", 0.728, 9.483, 4.036], ["C", 0.728, 13.151, 4.145], ["W", 0.728, 3.718, 4.584], ["C", 0.728, 7.362, 4.646], ["W", -0.728, 11.795, 5.068], ["C", 0.728, 1.605, 5.21], ["W", 2.184, 6.02, 5.596], ["C", -0.728, 9.661, 5.656], ["W", 2.184, 0.265, 6.167], ["C", 2.184, 3.901, 6.24], ["W", 0.728, 8.307, 6.608], ["C", 0.728, 11.988, 6.685], ["W", 0.728, 2.558, 7.203], ["C", 0.728, 6.217, 7.246], ["W", -0.728, 10.597, 7.597], ["C", 0.728, 0.446, 7.843], ["W", 2.184, 4.905, 8.191], ["C", -0.728, 8.501, 8.243], ["W", 0.728, 12.848, 8.731], ["C", 2.184, 2.777, 8.836], ["C", 0.728, 10.752, 9.117], ["W", 0.728, 7.213, 9.239], ["C", 0.728, 5.126, 9.844], ["W", 0.728, 1.522, 9.892], ["W", -0.728, 9.547, 10.173], ["C", -0.728, 12.935, 10.267], ["W", 2.184, 3.798, 10.731], ["C", -0.728, 7.431, 10.916], ["W", 0.728, 13.581, 11.531], ["C", 0.728, 10.072, 11.64], ["C", 2.184, 1.858, 11.801], ["W", 0.728, 6.036, 11.84], ["C", -0.728, 7.697, 12.413], ["W", -0.728, 11.3, 12.532], ["W", 0.728, 3.166, 13.004], ["C", -0.728, 13.39, 13.151], ["W", 0.728, 8.96, 13.477], ["C", 0.728, 5.24, 13.733], ["W", 2.184, 0.91, 14.051], ["C", 0.728, 11.066, 14.153], ["W", 2.184, 6.598, 14.497], ["C", 2.184, 2.995, 14.619], ["W", -0.728, 12.422, 15.099], ["C", -0.728, 8.747, 15.121], ["W", 0.728, 4.337, 15.593], ["C", 0.728, 0.702, 15.68], ["W", 0.728, 10.09, 16.085], ["C", 0.728, 6.45, 16.168], ["W", 2.184, 2.047, 16.633], ["C", 0.728, 12.221, 16.717], ["W", -0.728, 7.795, 17.108], ["C", 2.184, 4.158, 17.226], ["W", -0.728, 13.571, 17.666], ["C", -0.728, 9.912, 17.732], ["W", 0.728, 5.506, 18.167], ["C", 0.728, 1.857, 18.262], ["W", 0.728, 11.261, 18.686], ["C", 0.728, 7.618, 18.762], ["W", 2.184, 3.207, 19.21], ["C", 0.728, 13.382, 19.298], ["W", -0.728, 8.961, 19.713], ["C", 2.184, 5.321, 19.807], ["W", 0.728, 0.903, 20.243], ["C", -0.728, 11.082, 20.325]], "upper_crystal": {"fills_the_heights_above_A": 20.541, "vectors_A": [[2.9127, 0.0, 0.0], [-1.4563, 13.8287, 0.0], [0.0, 5.7641, 0.5173]], "atoms_A": [["W", 0.728, 4.342, 15.584], ["C", 2.184, 4.157, 17.222]]}}, "notes_on_the_results": {"doubts": ["Few or none of the search's random starts led straight to this form, so a lower one may well exist."]}, "run_times": ["r²SCAN relaxation between two leads, in our DFT code (124 atoms): 22 s on one H100.", "r²SCAN transmission in our DFT code (260 atoms): 303 s on one H100.", "PBEsol transmission in our DFT code (260 atoms): 283 s on one H100.", "LAK transmission in our DFT code (260 atoms): 445 s on one H100.", "PBEsol+SOC transmission in our DFT code (260 atoms): 3,018 s on one H100."]}